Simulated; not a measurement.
{"material": "A free film of rutile (P4₂/mnm) TiO2 with (110) faces, 4 layers of cations thick, in a 2×1 cell, at its crystal's own lattice, with 4 × (HF taken up) on each face of the cell", "series": ["A free film of rutile (P4₂/mnm) TiO2 with (110) faces, 4 layers of cations thick, in a 2×1 cell, at its crystal's own lattice, with both faces ended alike. What changes is the ending.", "A free film of rutile (P4₂/mnm) TiO2 with (110) faces, 4 layers of cations thick, in a 2×1 cell, at its crystal's own lattice, with n × (HF taken up) on each face of the cell. What changes is the number n.", "A free film of a compound in the phase rutile (P4₂/mnm) with (110) faces, 4 layers of cations thick, in a 2×1 cell, at its crystal's own lattice, with 4 × (HF taken up) on each face of the cell. What changes is the compound."], "method": "Plane-wave PAW DFT in VASP 6.6.1, with static nuclei and a 600 eV cutoff, on a neutral periodic film of Ti16O32F8H8 with 14 Å of vacuum and a dipole correction. It was cut from the crystal's r²SCAN+rVV10 structure (indexed on a cell of 4.584, 4.584 and 2.951 Å at 90.0°, 90.0° and 90.0°), with a face of 5.901 × 6.483 Å at 90.0°. Energies are on a 2×1 k-mesh that is shifted off Γ. Levels are on a 2×2 one with Γ, which can miss a band's edge, and so are HSE06's energies, as differences from r²SCAN+rVV10's. One-shot HSE06 is HSE06's energy and levels on r²SCAN+rVV10's orbitals, without self-consistency. There is no vibrational energy, substrate or electrode. The learned potential PET-MAD, with an electrostatic term of ours, relaxed 748 arrangements of a face on 1 cut of the crystal, with the inside held, and then 48 whole films. It also relaxed 3 starts made from the forms that like films take at another thickness or strain, in a smaller cell or in a like compound. With steps from PET-MAD, r²SCAN+rVV10 relaxed 5 structures, and this is the lowest that keeps the phase. The others ended +0.01, +0.01, +0.02 and +0.03 eV from it. No larger cell was searched, and no other phase unless this film or a like one fell into it. Its cations were cut only as they can be in the face's smallest cell. Every atom was free, with no symmetry. The other functionals' values are single points on that structure and on its crystal's. By our own marks, a film keeps its phase if at most a twentieth of its middle layers' bonds break, as few are new, and as vectors they lie within 0.35 Å of the crystal's on average. A bond that moves by over 1.2 Å counts as broken.", "known_errors": ["We have no measured energy for this sort of ending.", "The crystals' ionisation energies in HSE06, one-shot or self-consistent, against 9 from photoemission on oxides and GaN: 7% off on average (our mark is 10%), and 3 are too large in size; the changes between them are 71% off (mark 50%), and 24 of 27 go the right way. This missed our marks.", "A search with twice the effort, from another seed, found a lower form, by over 0.02 J/m², in 3 of 34 films with an ending or moved ions that keep their phase. The largest gain was 0.09 J/m², or 8% of their mean surface energy.", "The records give the forms so found, but a film with no such start may have missed as much.", "With hydrogen on the faces, the levels depend on which of several nearly tied arrangements is lowest. In 33 of our first 94 watered films with several forms, those within 0.1 eV of each other differed by over 0.5 eV in the vacuum's step, and by up to 1.9 eV, or 30% of an ionisation energy.", "In PBEsol, Quantum ESPRESSO's energies for each area differ from VASP's by 1.1% on average, in 82 of our bare films.", "On average over the 83 of our bare TiO2 films that had both, one-shot HSE06 differs from self-consistent HSE06 by 1.2% in the energy for each area, -0.04 eV (-0.4%) in the ionisation energy and +0.40 eV (+10.1%) in the gap.", "All these functionals put the anatase, brookite and α-PbO₂-type crystals under rutile, but calorimetry has the first two 27 and 7 meV per cation over it (Ranade et al., 2002), so comparisons of TiO2's phases are biased against rutile."], "doubts": ["Some of these results are doubtful; see the notes after them."], "thickness_at_the_crystal's_density_nm": 1.3, "r²SCAN+rVV10_phase": "Of the 60 bonds that its middle has as cut, it has broken 0, and it has made 0 new. As vectors they lie 0.09 Å from the crystal's. The coordination there is 5.9. So it keeps its phase.", "energies": {"about": "The film's energy over that of its crystal and the gases, for the area of its two faces, so it's their mean. The cell takes up 8 HF, as free molecules at 0 K.", "surface_energy_J_per_m2": {"r²SCAN+rVV10": -0.914, "r²SCAN": -0.988, "PBEsol": -1.023, "LDA": -1.269, "one-shot HSE06": -0.877}, "the_compound's_usual_phase": "rutile (P4₂/mnm)", "the_film's_energy_over_that_phase's_crystal_and_the_gases_meV_per_cation": {"r²SCAN+rVV10": -272.8, "r²SCAN": -294.8, "PBEsol": -305.2, "LDA": -378.9, "one-shot HSE06": -261.8}, "coverage": "10.46 × (HF taken up) per nm²", "energy_of_the_change_from_the_bare_film_eV": {"for": "each (HF taken up)", "r²SCAN+rVV10": -1.043, "r²SCAN": -0.946, "PBEsol": -0.923, "LDA": -1.218, "one-shot HSE06": -0.8, "methods_agree_on_the_sign": "yes"}}, "r²SCAN+rVV10_stress": {"about": "The film's stress beyond its crystal's, as the mean of its two faces. It's positive where a face would shrink, and x is along the cell's first axis.", "surface_stress_N_per_m": {"xx": -0.16, "yy": 1.13, "xy": -0.01}}, "levels_eV": {"the_top's_vacuum_over_the_bottom's": {"r²SCAN+rVV10": 0.0, "r²SCAN": 0.0, "PBEsol": 0.0, "LDA": 0.0}, "about_the_edges": "Against the vacuum beside each face. The film's own edges are its last filled and first empty levels, wherever in the film they lie. The crystal's edges are those of the bulk, placed by the mean potential at the middle layers' cations, so they leave out surface states and confinement.", "the_film's_own_edges": {"r²SCAN+rVV10": {"top": {"ionisation_energy": 8.39, "electron_affinity": 6.05}, "bottom": {"ionisation_energy": 8.39, "electron_affinity": 6.05}, "gap": 2.34}, "one-shot HSE06": {"top": {"ionisation_energy": 9.08, "electron_affinity": 5.13}, "bottom": {"ionisation_energy": 9.08, "electron_affinity": 5.13}, "gap": 3.95}}, "the_crystal's_edges": {"r²SCAN+rVV10": {"top": {"ionisation_energy": 8.24, "electron_affinity": 6.04}, "bottom": {"ionisation_energy": 8.24, "electron_affinity": 6.04}, "gap": 2.2}, "one-shot HSE06": {"top": {"ionisation_energy": 8.92, "electron_affinity": 5.11}, "bottom": {"ionisation_energy": 8.92, "electron_affinity": 5.11}, "gap": 3.81}}, "change_in_the_crystal's_ionisation_energy_from_the_bare_film_as_the_faces'_mean": {"r²SCAN+rVV10": 0.77, "one-shot HSE06": 0.77, "methods_agree_on_the_sign": "yes"}}, "r²SCAN+rVV10_structure": {"about": "Coordinations are Hoppe's effective ones, with their weighted bond lengths. An anion's charge is Bader's, with its hydrogens'. A face's anions are those down to 1.2 Å under its outer layer of cations.", "space_group_within_0.05_A": "P1", "its_cut_leaves_two_like_faces": true, "the_crystal": {"coordination": 6.0, "bond_A": 1.954, "bader_charge_e": 2.37, "anions": ["8 O on 3 cations at 1.95 Å, -1.19 e"]}, "layers_of_cations_from_the_top": {"coordination": [5.8, 5.9, 5.9, 5.8], "bond_A": [1.935, 1.951, 1.951, 1.935], "bader_charge_e": [2.39, 2.36, 2.36, 2.39]}, "spacings_between_them_A": [3.281, 3.231, 3.28], "their_changes_from_the_crystal's_percent": [1.2, -0.3, 1.2], "each_face's_anions_and_any_foreign_ones_inside": {"top": ["2 F on 1 cation at 1.80 Å, -0.64 e", "1 F on 2 cations at 2.00 Å, -0.72 e", "1 FH on 0 cations, -0.04 e", "4 O on 3 cations at 1.96 Å, -1.18 e", "1 OH on 2 cations at 1.95 Å, -0.53 e", "1 OH2 on 0 cations, +0.09 e"], "bottom": ["2 F on 1 cation at 1.80 Å, -0.64 e", "1 F on 2 cations at 2.00 Å, -0.72 e", "1 FH on 0 cations, -0.04 e", "4 O on 3 cations at 1.96 Å, -1.18 e", "1 OH on 2 cations at 1.95 Å, -0.54 e", "1 OH2 on 0 cations, +0.09 e"]}, "cell_A": [[5.901, 0.0, 0.0], [0.0, 6.483, 0.0], [0.0, 0.0, 31.6]], "fractional_positions": {"O": "0.7303 0.3294 0.7778; 0.4999 0.0014 0.6928; 0.7490 0.3074 0.6542; 0.2492 0.3072 0.6540; 0.2461 0.7010 0.6540; 0.7519 0.7008 0.6539; 0.4981 0.0043 0.6139; 0.0004 0.0045 0.6138; 0.4991 0.5047 0.5917; 0.9991 0.5028 0.5916; 0.7489 0.8087 0.5513; 0.7485 0.1993 0.5512; 0.2495 0.8087 0.5512; 0.2497 0.1993 0.5511; 0.4991 0.5039 0.5114; 0.9991 0.5042 0.5112; 0.9993 0.0038 0.4882; 0.4992 0.0034 0.4881; 0.7488 0.3084 0.4484; 0.7484 0.6991 0.4483; 0.2494 0.3084 0.4482; 0.2496 0.6990 0.4481; 0.9991 0.0028 0.4078; 0.4992 0.0046 0.4077; 0.9979 0.5032 0.3856; 0.5005 0.5033 0.3856; 0.7493 0.8063 0.3455; 0.2463 0.2000 0.3454; 0.2495 0.8065 0.3454; 0.7523 0.2000 0.3453; 0.4986 0.5006 0.3066; 0.2688 0.8208 0.2222", "H": "0.6465 0.1383 0.7738; 0.8791 0.3451 0.7653; 0.6363 0.4195 0.7604; 0.5204 0.9907 0.7252; 0.4782 0.4853 0.2744; 0.3624 0.9113 0.2396; 0.1196 0.8368 0.2345; 0.3523 0.6293 0.2259", "F": "0.5713 0.9950 0.7687; 0.0006 0.4977 0.7152; 0.4972 0.5103 0.7141; 0.9977 0.0062 0.6934; 0.0009 0.5058 0.3060; 0.5009 0.0083 0.2853; 0.9979 0.9954 0.2842; 0.4273 0.4860 0.2308", "Ti": "0.9993 0.5052 0.6586; 0.4990 0.5052 0.6570; 0.2545 0.0053 0.6524; 0.7461 0.0051 0.6507; 0.2472 0.5042 0.5537; 0.7511 0.5042 0.5536; 0.9994 0.0042 0.5490; 0.4991 0.0040 0.5471; 0.4989 0.5041 0.4523; 0.9985 0.5038 0.4504; 0.2466 0.0041 0.4458; 0.7506 0.0040 0.4457; 0.2525 0.5040 0.3488; 0.7441 0.5044 0.3470; 0.4994 0.0042 0.3425; 0.9991 0.0041 0.3408"}}, "notes_on_the_results": {"doubts": ["Some of its molecules are on no cation, and can turn at little cost, so its levels and the vacuum's step are those of just one of many nearly tied arrangements."]}, "run_times": ["a crystal's r²SCAN+rVV10 relaxation in VASP, with steps from PET-MAD (6 atoms): 218 s on 8 vCPUs (AMD EPYC).", "a search of the faces with the learned potential PET-MAD, 5 runs (24 to 64 atoms): 127 to 631 s each on 16 vCPUs (AMD EPYC, Intel Xeon).", "a film's r²SCAN+rVV10 relaxation in VASP, with steps from PET-MAD (24 atoms): 396 s on 8 vCPUs (Intel Xeon).", "a film's r²SCAN+rVV10 relaxation in VASP, with steps from PET-MAD, 15 runs (64 atoms): 998 to 2,332 s each on 16 vCPUs (AMD EPYC, Intel Xeon).", "relaxations with the learned potential PET-MAD, 2 runs (64 atoms): 45 to 63 s each on 8 vCPUs (AMD EPYC, Intel Xeon).", "a film's single points in VASP, in r²SCAN+rVV10, r²SCAN, PBEsol and the LDA, with Bader's charges by critic2 (64 atoms): 1,599 s on 16 vCPUs (AMD EPYC).", "a film's one-shot HSE06 single point in VASP, after one in r²SCAN+rVV10, 2 runs (24 to 64 atoms): 349 to 1,473 s each on 16 vCPUs (AMD EPYC, Intel Xeon).", "a crystal's single points in VASP, in r²SCAN+rVV10, r²SCAN, PBEsol and the LDA, with Bader's charges by critic2, 3 runs (6 to 12 atoms): 115 to 170 s each on 8 vCPUs (AMD EPYC).", "a crystal's one-shot HSE06 single point in VASP, after one in r²SCAN+rVV10, 3 runs (6 to 12 atoms): 105 to 351 s each on 8 vCPUs (AMD EPYC).", "a film's single points in VASP, in r²SCAN+rVV10, r²SCAN, PBEsol and the LDA, with Bader's charges by critic2 (24 atoms): 628 s on 8 vCPUs (AMD EPYC).", "a film's HSE06 single point in VASP, after one in r²SCAN+rVV10 (24 atoms): 3,894 s on 16 vCPUs (AMD EPYC).", "a crystal's HSE06 single point in VASP, after one in r²SCAN+rVV10 (6 atoms): 1,236 s on 16 vCPUs (AMD EPYC).", "a molecule's r²SCAN+rVV10 relaxation in VASP, and its single points in the other functionals (2 atoms): 496 s on 16 vCPUs (AMD EPYC)."]}